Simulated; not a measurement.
{"formula": "BaLa2Sc2O7", "space_group": "P4_2/mnm", "property": "point defect", "of": {"defect": "K on Ba's site"}, "method": {"name": "DD-RSH-CAM supercell at one k-point, with the atoms held where r²SCAN left them after a search in PBEsol, and corrected for its size", "program": "VASP 6.6.1, with our DFT code for the band gap and the permittivities, and pydefect 0.10.1 for the correction", "known_error": "Four deep acceptors' levels were 0.4 to 1.2 eV deeper than measured."}, "notes": ["Charges from +1 to −1 were calculated, in a supercell of 192 atoms whose images lie 11.6 Å apart. There, at one mean-value k-point, away from Γ, VASP relaxed nine defect structures with PBEsol, and then, with r²SCAN, the best at each charge that the defect held. A relaxation stops, often at its first step in the second functional, once it is predicted to gain under 4 meV more in the first or 8 meV in the second, and that gain is counted. One that runs out of steps may have up to 50 meV left. The size correction (after Kumagai and Oba) uses a static permittivity of 25.", "VASP then ran DD-RSH-CAM on four of the defect's structures and on the perfect cell, with the atoms held. Those are the states that were stable in r²SCAN or might become so, and the hybrid hasn't tested any other charge. The valence-band top is the perfect cell's highest level, moved by r²SCAN's step from its k-point to the true top, and the gap of 6.6 eV is DD-RSH-CAM's by our DFT code. DD-RSH-CAM's share of exact exchange falls from 100% at short range to 22% at long range, which is the inverse of the crystal's electronic permittivity, and is half way between at 0.3 Å.", "This K has no valence electron left to give once the defect's charge is −1, so at +1 the further holes are on the host's atoms. Only the nearest neighbours are listed, so longer bonds may be left out.", "The remaining notes are on the crystal's structure and ground state.", "The gap in r²SCAN is typically 20 to 30% too narrow, by our tests."], "caution": "Some of these results are doubtful; see the notes after them.", "structure": {"cell": {"a": 5.824, "c": 20.663}, "sites": [["Ba", "4f", 0.2418, 0.2418, 0], ["La", "8j", 0.23, 0.23, 0.1836], ["Sc", "8j", 0.2443, 0.2443, 0.4007], ["O", "4e", 0, 0, 0.0942], ["O", "4e", 0, 0, 0.376], ["O", "4g", 0.2813, 0.7187, 0], ["O", "8h", 0, 0.5, 0.11], ["O", "8j", 0.305, 0.305, 0.2921]], "relaxed_in": "r²SCAN", "starting_structure": "a calculated one from the Materials Project"}, "values": {"host_band_gap_eV": 6.56, "stable_charges": [1, 0, -1], "further_charges_may_be_stable": true, "transition_levels": [{"charges": "+1/0", "above_valence_band_eV": 0.89, "below_conduction_band_eV": 5.67}, {"charges": "0/-1", "above_valence_band_eV": 1.52, "below_conduction_band_eV": 5.03}]}, "ground_state": {"method": "r²SCAN", "program": "our DFT code", "energy_above_hull_meV_per_atom": 0, "magnetic_order": "none"}, "notes_on_the_results": {"notes": ["As the Fermi level rises through the gap, the defect's charge goes from +1 to 0, then −1. (+1/0) lies 0.89 eV above the valence-band top and 5.67 eV below the conduction-band bottom. (0/−1) lies 1.52 eV above the valence-band top and 5.03 eV below the conduction-band bottom.", "Counting from the valence-band top, the study from r²SCAN's energies, in HSE06's gap of 5.3 eV, has (0/−1) at 0.75 eV. That puts (0/−1) 4.58 eV below HSE06's conduction-band bottom. That study's energy at a charge of 0 isn't plain r²SCAN's, whose self-interaction tends to spread a carrier. The trapped hole's energy is taken from its orbital, as calculated in the same structure without that carrier.", "At a charge of −1, it has 12 O at 2.85 to 3.36 Å, where Ba had 12 O at 2.78 to 3.33 Å. At a charge of 0, with one unpaired electron and 83% of the atoms' spin on one O, it has 12 O at 2.84 to 3.37 Å, where Ba had 12 O at 2.78 to 3.33 Å. At a charge of +1, it has 11 O at 2.61 to 3.37 Å, where Ba had 12 O at 2.78 to 3.33 Å (of which 1 O is now 3.46 Å away), and 2 O atoms have moved 0.7 to 0.8 Å off their sites, and two O have formed a bond of 1.53 Å.", "At a charge of +1, DD-RSH-CAM leaves a force of 1.1 eV/Å, net of any in the perfect cell, on an atom, so that state might gain up to some tenths of an eV by relaxing. With self-interaction taken out, the study in r²SCAN traps a hole 0.75 eV from the valence-band top, at a charge of 0. Methods can differ by half an eV or more on such a carrier, even on one structure.", "Much of the conduction-band bottom lies on La, whose 4f levels r²SCAN misplaces, so the defect's levels are less sure than usual. Not every starting structure settled in the search for a distortion that traps a hole at a charge of −1, so a lower state at a charge of 0 may have been missed.", "No starting structure put a second hole into the first one's distortion, so a state with two may lie lower than any here, which would deepen its level or add one.", "In the study in r²SCAN, the last hole at a charge of +1 is bound hardly more deeply, if at all, than one that traps itself in the perfect crystal, which gains 0.51 eV with its self-interaction avoided. So it may belong or pass to the host, and that charge may not be stable. In our tests on nine oxides of Zn, Cd or main-group metals, DD-RSH-CAM's gap was always wider than the measured one, by 0.7 eV on average. So this gap may be too wide, and levels may lie nearer one edge or both than is given."]}, "run_times": {"this_property": ["Our DFT code, r²SCAN DFPT permittivity and Born charges with their ground state (48 atoms, 16 k-points, 16-point k-mesh for the field's response in a reduced basis): 7.6 min on 16 vCPUs (AMD EPYC).", "Our DFT code, RPA@r²SCAN dielectric matrix at one q-point with its ground state (48 atoms, 2 k-points, 2,924 empty bands, 100 eV screening cutoff): 4.4 min on 16 vCPUs (AMD EPYC).", "Our DFT code, DD-RSH-CAM single point (48 atoms, 16 k-points): 3.5 min on 32 vCPUs (AMD EPYC).", "Our DFT code, DD-RSH-CAM's screened stand-in single point with band energies (48 atoms, 16 k-points, bands at 2 k-points): 5.3 min on 32 vCPUs (AMD EPYC).", "Our DFT code, r²SCAN single point (48 atoms, 16 k-points): 43 s on 4 vCPUs (Intel Xeon).", "Our DFT code, HSE06 single point with band energies (48 atoms, 16 k-points, bands at 2 k-points): 7.2 min on 32 vCPUs (Intel Xeon).", "Our DFT code, r²SCAN single point with band energies (48 atoms, 36 k-points, bands at 4 k-points): 24 s on 16 vCPUs (Intel Xeon).", "Our DFT code, r²SCAN DFPT Γ-point phonons, permittivity and Born charges with their ground state (48 atoms, 16 k-points, 16-point k-mesh for the field's response in a reduced basis): 25 min on 16 vCPUs (AMD EPYC).", "pydefect, finite-size charge corrections, 20 runs: 2 to 22 s each on 4 vCPUs, summing to 2.0 min.", "Its runs, timed or not, include those on the perfect crystal, and the semilocal search for the defect's structures."]}}